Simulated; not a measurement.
{"formula": "HfZn2", "space_group": "Fd-3m", "property": "Bader charges", "method": {"name": "r²SCAN, with Bader's analysis of the density", "program": "our DFT code", "known_error": "In our tests on over 100 crystals, our DFT code's and VASP's mean charges of an element differed by 0.01 e in the median, and by about 0.3 e at most, in perchlorates, where our DFT code's match a calculation with all the electrons."}, "notes": ["A Bader charge is not an oxidation state: in a salt it's usually smaller, and in an alloy it also counts how the atoms share the space.", "Our own script averages the atoms' charges, and gives any maximum of the density on a bond between two like atoms of a non-metal or metalloid to those atoms.", "Electrons between the atoms, as in an electride, count as an atom's unless the density has a maximum there.", "The values leave out spin–orbit coupling.", "The remaining notes are on the crystal's structure and ground state.", "r²SCAN can give a metal moments that are too large, or that the real one lacks, and can choose the wrong order."], "structure": {"origin_choice": 2, "cell": {"a": 7.287}, "sites": [["Hf", "8a", 0.125, 0.125, 0.125], ["Zn", "16d", 0.5, 0.5, 0.5]], "relaxed_in": "r²SCAN", "starting_structure": "a measured one from the Crystallography Open Database"}, "values": {"mean_charges_e": {"Hf": 1.07, "Zn": -0.53}, "mean_basin_volumes_Å3": {"Hf": 16.9, "Zn": 15.7}}, "ground_state": {"method": "r²SCAN", "program": "our DFT code", "energy_above_hull_meV_per_atom": 0, "magnetic_order": "ferromagnetic"}, "run_times": {"this_property": ["Our DFT code, r²SCAN single point with Bader charges (6 atoms, 1,024 k-points, spin-polarised): 17 s on 4 vCPUs (AMD EPYC)."]}}